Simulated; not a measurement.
{"formula": "Ba2CuF6", "space_group": "I4/mmm", "property": "band gap", "method": {"name": "HSE06, without phonons or spin–orbit coupling", "program": "dft", "known_error": "In our tests on 44 magnetic insulators of 3d metals, HSE06 missed the measured gap, mostly an edge of absorption, by 0.7 eV on average, and was usually too wide."}, "notes": ["Whether the gap is direct is judged in the zone of the magnetic cell, which is twice as large as the crystal's primitive cell and folds its bands.", "Excitations within a partly filled d shell can absorb light far below this gap.", "The remaining notes are on the crystal's structure and ground state.", "A measured crystal that otherwise matches it is reported with a distortion to a lower symmetry, which the calculated one lacks.", "A real form can lie above another if it is made at high pressure or temperature. DFT can also misrank two forms, as r²SCAN puts rutile above anatase, and hcp Co above bcc.", "r²SCAN can choose the wrong magnetic order, or give one to a crystal that really has none."], "values": {"band_gap_eV": 3.79, "gap_type": "indirect", "least_direct_gap_eV": 4.36, "sizes_of_the_largest_moments_within_atomic_spheres_μB": {"Cu": 0.81}}, "structure": {"cell": {"a": 4.181, "c": 15.354}, "sites": [["Ba", "4e", 0, 0, 0.352], ["Cu", "2a", 0, 0, 0], ["F", "4c", 0, 0.5, 0], ["F", "4d", 0, 0.5, 0.25], ["F", "4e", 0, 0, 0.1206]], "relaxed_in": "r²SCAN", "starting_structure": "a calculated one from the Materials Project"}, "ground_state": {"method": "r²SCAN", "program": "dft", "energy_above_hull_meV_per_atom": 12, "band_gap_eV": 0.71, "magnetic_order": "antiferromagnetic"}, "notes_on_the_results": {"notes": ["The remaining notes are on the crystal's structure and ground state.", "The crystal lies 12 meV per atom above another structure of this formula, a measured one (COD 7221242) in space group Cmce."]}, "run_times": {"this_property": ["HSE06 single point with band energies (18 atoms, 36 k-points, bands at 1 k-point, spin-polarised): 60 s on 16 vCPUs (AMD EPYC)."]}}